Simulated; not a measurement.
{"formula": "Y4As2TeSe", "space_group": "P2/m", "property": "plasma frequency and Fermi velocity", "method": {"name": "r²SCAN+rVV10", "program": "The DFT code and BoltzTraP2 26.3.1", "known_error": "In our tests on 28 metals, its plasma frequencies missed the measured ones by 13% in the median and were mostly too high, most of all in the magnets Fe and FeSn, at 1.7 and 2.6 times the measured."}, "notes": ["BoltzTraP2 interpolated the bands from 5832 irreducible k-points. The sums over the Fermi surface are at 300 K, without spin–orbit coupling. The plasma frequency is Drude's, unscreened. All electrons are taken to have one mean free path λ, which isn't calculated. Correlations that make electrons heavier are left out."], "structure": {"cell": {"a": 7.169, "b": 4.135, "c": 7.264, "beta": 109.18}, "sites": [["Y", "2m", 0.2659, 0, 0.7757], ["Y", "2n", 0.2503, 0.5, 0.2302], ["As", "1a", 0, 0, 0], ["As", "1e", 0.5, 0.5, 0], ["Te", "1f", 0, 0.5, 0.5], ["Se", "1g", 0.5, 0, 0.5]], "relaxed_in": "r²SCAN+rVV10", "starting_structure": "a calculated one from the Alexandria database"}, "values": {"plasma_frequency_eV": 4.12, "rms_fermi_velocity_1e5_m_per_s": 6.72, "resistivity_times_mean_free_path_1e-16_ohm_m2": 20.4, "lowest_plasma_frequency_eV": 3.54, "highest_plasma_frequency_eV": 4.38, "resistivity_times_mean_free_path_along_best_axis_1e-16_ohm_m2": 18.1, "resistivity_times_mean_free_path_along_worst_axis_1e-16_ohm_m2": 27.0}, "ground_state": {"method": "r²SCAN+rVV10", "program": "dft", "energy_above_hull_meV_per_atom": 23, "magnetic_order": "none"}, "notes_on_the_results": {"notes": ["The plasma frequency is 4.38 eV along b, 4.38 along a and 3.54 normal to the ab plane, with a root mean square of 4.12. On their own k-mesh, these sums have 0.37 states per eV and atom at the Fermi level.", "The resistivity times λ is 18.1 × 10⁻¹⁶ Ω m² along a, 18.1 along b and 27.0 normal to the ab plane, with a harmonic mean of 20.4."]}, "run_times": {"this_property": ["r²SCAN+rVV10 single point with band energies, 11 runs (8 atoms, 240 k-points): from 8 s (bands at 113 k-points) to 61 s (bands at 1,944 k-points) on 16 vCPUs (Intel Xeon), summing to 4.8 min.", "BoltzTraP2, band interpolation and Boltzmann transport, 4 runs (8 atoms, 4 bands): from 3 s (113 irreducible k-points) to 18 s (2,124 irreducible k-points) on 4 vCPUs (Intel Xeon), summing to 32 s.", "BoltzTraP2, band interpolation and Boltzmann transport (8 atoms, 4 bands, 5,832 irreducible k-points): 83 s on 32 vCPUs (AMD EPYC).", "Together these used 2.1 vCPU-hours."]}}